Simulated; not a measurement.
{"formula": "AgMoSbO6", "space_group": "P-31c", "property": "elastic stiffness", "method": {"name": "r²SCAN, from the stresses under strains of about 1% with the atoms relaxed, at 0 K", "program": "dft", "known_error": "In our tests of r²SCAN on semiconductors and insulators without moments, the bulk modulus was typically 6% from the measured one (167 crystals), and the shear modulus 4%, mostly too high (57). The strained cells have tetrahedra with Blöchl's correction."}, "notes": ["The constants are the independent ones, in Voigt's notation, with x along a and y in the plane of a and b.", "The first three moduli are a polycrystal's, as Hill's means of Reuss's and Voigt's bounds, and they give the sound speeds and the Debye temperature. The hydrostatic bulk modulus is a single crystal's, in the limit of zero pressure. The minimum conductivity is Cahill's estimate of what vibrations alone would carry in the same solid fully disordered, at high temperature, and isn't the crystal's.", "An elastically stable crystal can still have unstable vibrations.", "The values leave out spin–orbit coupling.", "The remaining notes are on the crystal's structure and ground state.", "r²SCAN puts Cu's and Ag's filled d levels too high, so such a compound's gap is typically 0.8 to 1.5 eV too narrow, and can close."], "caution": "Some of these results are doubtful; see the notes after them.", "values": {"bulk_modulus_GPa": 79.7, "shear_modulus_GPa": 23.3, "young_modulus_GPa": 63.8, "poisson_ratio": 0.37, "elastically_stable": true, "elastic_constants_GPa": {"C11": 205, "C12": 144, "C13": 34.7, "C33": 64.4, "C44": 11.5, "C15": 0.0}, "density_g_per_cm3": 5.87, "hydrostatic_bulk_modulus_GPa": 59.1, "bulk_modulus_bounds_GPa": [59.1, 100], "shear_modulus_bounds_GPa": [18.6, 28.1], "universal_anisotropy_index": 3.2, "bulk_over_shear_modulus": 3.41, "young_moduli_along_x_y_z_GPa": [102, 102, 57.5], "linear_compressibilities_along_x_y_z_per_TPa": [1.48, 1.48, 13.9], "longitudinal_sound_speed_km_per_s": 4.35, "transverse_sound_speed_km_per_s": 1.99, "mean_sound_speed_km_per_s": 2.25, "debye_temperature_K": 283, "minimum_lattice_thermal_conductivity_W_per_m_K": 0.83}, "structure": {"cell": {"a": 5.264, "c": 9.94}, "sites": [["Ag", "2b", 0, 0, 0], ["Mo", "2c", "1/3", "2/3", 0.25], ["Sb", "2d", "2/3", "1/3", 0.25], ["O", "12i", 0.0086, 0.388, 0.1418]], "relaxed_in": "r²SCAN", "starting_structure": "a calculated one from the Alexandria database"}, "ground_state": {"method": "r²SCAN", "program": "dft", "energy_above_hull_meV_per_atom": 115, "magnetic_order": "none"}, "notes_on_the_results": {"notes": ["The crystal is so anisotropic that its polycrystal's moduli are only a rough guide."]}, "run_times": {"this_property": ["r²SCAN relaxation in a fixed cell for the elastic constants, 4 runs (18 atoms, 1,183 k-points): from 89 s (6 steps) to 2.3 min (7 steps) on 16 vCPUs (Intel Xeon), summing to 7.6 min."]}}